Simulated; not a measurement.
{"material": "amorphous Sr₀.₆Hf₀.₄O₁.₄ on SiGe", "family": "amorphous insulators on silicon, germanium and other cubic channels", "design": {"channel": "SiGe", "host": "Sr", "guest": "Hf", "share": 0.4, "nitrogen": 0}, "what": "one cell of amorphous Sr₀.₆Hf₀.₄O₁.₄", "formula": "Hf17Sr25O59", "method": "Quenched from the melt with the learned potential PET-MAD, which also gave the vibrations, and relaxed with its cell in r²SCAN (our DFT code). The gap with vibrations is from one snapshot, so its difference from the gap at rest is noisy. A gap is at Γ. It passes over one filled level for every 20 anions, and up to as many empty ones that are spread over fewer than ten atoms. The optical permittivity is from r²SCAN in VASP.", "check_against_measurements": {"summary": "This method failed its check, against internal photoemission from one group on 12 channels and photoemission from seven groups on silicon. Between channels, a change in the insulator's conduction edge over the channel's valence edge was 0.68 eV off (root mean square), where 0.5 was allowed and predicting no change gives 0.70. A change of insulator was 0.69 eV off for electrons, against 0.64, and 0.87 for holes, against 0.92. Without silica, both were about twice as far off as predicting no change. Against internal photoemission, the conduction edges of insulators other than silica lay 0.5 eV too low on silicon, on average, and 0.5 eV too high on germanium. Barriers for holes were 0.7 eV too high on average, and Al₂O₃'s and HfO₂'s on silicon 0.9 to 2.3 eV too high. Nine of the alloy channels weren't compared, SiGe among them. The channel's gap, which the barrier for electrons subtracts, is unchecked, as are the density, the permittivity and the bonds.", "properties": {}}, "caveats": ["By our own rule, a cell is partly crystallised if its cations' strongest Bragg peak is over half a perfect crystal's. Glassy ones have 0.15 to 0.4 of it, and some lie between.", "The hybrid's gaps of these glasses can miss those of real films by about 2 eV either way. Silica's is 9.9 eV against a measured 8.9 (Afanas'ev and Stesmans, 2000)."], "quench_ps": 13.8, "partly_crystallised": false, "density_g_cm3": 6.043, "optical_permittivity_zz": 3.356, "gap_ev": {"r2scan": 3.534, "hse06": 4.469, "dielectric_dependent_pbe0": 5.616, "dielectric_dependent_pbe0_with_vibrations": 5.361}, "cations": {"Hf": {"anions_around": 5.529, "median_bond_angstrom": 2.058}, "Sr": {"anions_around": 6.32, "median_bond_angstrom": 2.549}}, "largest_force_left_ev_angstrom": 0.022, "structure_from_learned_potential": {"lattice_angstrom": [[11.918, 0.0, 0.0], [0.0, 11.918, 0.0], [0.0, 0.0, 11.918]], "sites_fractional": [["O", 0.7871, 0.1256, 0.2837], ["Hf", 0.1906, 0.3889, 0.6628], ["Hf", 0.7679, 0.4631, 0.9271], ["O", 0.7905, 0.523, 0.7713], ["Hf", 0.0534, 0.7693, 0.3241], ["O", 0.1754, 0.0854, 0.594], ["O", 0.2355, 0.7946, 0.7002], ["Hf", 0.7779, 0.9373, 0.8059], ["O", 0.9701, 0.635, 0.6273], ["O", 0.4342, 0.3532, 0.0359], ["Sr", 0.3017, 0.1503, 0.7518], ["O", 0.8943, 0.35, 0.9744], ["O", 0.6629, 0.2757, 0.1269], ["O", 0.6397, 0.5253, 0.0191], ["Sr", 0.5558, 0.9019, 0.5075], ["Sr", 0.2422, 0.5982, 0.8473], ["O", 0.2377, 0.3055, 0.1843], ["O", 0.3722, 0.5683, 0.4492], ["Sr", 0.5851, 0.5074, 0.4047], ["O", 0.1167, 0.2458, 0.7333], ["O", 0.1517, 0.8389, 0.4648], ["Hf", 0.0725, 0.0832, 0.9676], ["O", 0.1264, 0.2618, 0.9703], ["Sr", 0.0277, 0.3016, 0.1477], ["O", 0.4587, 0.0175, 0.8611], ["O", 0.6946, 0.4591, 0.2447], ["O", 0.7862, 0.7442, 0.1997], ["O", 0.4803, 0.3408, 0.2842], ["O", 0.3947, 0.7998, 0.1575], ["O", 0.2885, 0.3813, 0.8402], ["Sr", 0.6956, 0.684, 0.6534], ["Sr", 0.4931, 0.4199, 0.8252], ["Sr", 0.8784, 0.9681, 0.1958], ["O", 0.4824, 0.558, 0.2096], ["O", 0.3012, 0.2961, 0.5915], ["O", 0.6071, 0.092, 0.5686], ["O", 0.4411, 0.6097, 0.783], ["Sr", 0.942, 0.8359, 0.5887], ["O", 0.278, 0.7954, 0.9247], ["Hf", 0.9963, 0.3171, 0.8368], ["Sr", 0.797, 0.1664, 0.9877], ["O", 0.9915, 0.1132, 0.1097], ["O", 0.0645, 0.7097, 0.8644], ["O", 0.9146, 0.8653, 0.3726], ["Sr", 0.364, 0.9514, 0.0286], ["Hf", 0.222, 0.9251, 0.5937], ["O", 0.8849, 0.5834, 0.9698], ["Sr", 0.5399, 0.1852, 0.9705], ["Sr", 0.4794, 0.2478, 0.5079], ["Hf", 0.3774, 0.221, 0.2311], ["O", 0.6933, 0.0973, 0.8185], ["Sr", 0.1597, 0.216, 0.4496], ["Sr", 0.5825, 0.7203, 0.1409], ["O", 0.9734, 0.1489, 0.517], ["Hf", 0.7499, 0.289, 0.2861], ["O", 0.6302, 0.8923, 0.7361], ["O", 0.8996, 0.3649, 0.2856], ["Sr", 0.9043, 0.7792, 0.0097], ["Sr", 0.8642, 0.5551, 0.1913], ["O", 0.215, 0.0247, 0.8975], ["O", 0.0803, 0.9435, 0.7037], ["O", 0.4972, 0.7239, 0.5831], ["O", 0.0437, 0.8086, 0.1674], ["Sr", 0.7052, 0.2949, 0.6782], ["Hf", 0.7649, 0.7532, 0.3749], ["O", 0.7884, 0.9488, 0.9734], ["O", 0.4222, 0.1162, 0.1169], ["Hf", 0.5653, 0.427, 0.1398], ["O", 0.3854, 0.9664, 0.623], ["Sr", 0.1545, 0.6217, 0.5145], ["Hf", 0.4252, 0.5773, 0.6132], ["Sr", 0.4324, 0.8148, 0.7726], ["Hf", 0.2652, 0.3615, 0.0047], ["Hf", 0.1456, 0.8594, 0.8436], ["Hf", 0.0098, 0.1135, 0.67], ["O", 0.9675, 0.6327, 0.3572], ["O", 0.1045, 0.4156, 0.5231], ["O", 0.3421, 0.1547, 0.373], ["Sr", 0.3039, 0.4924, 0.2735], ["Hf", 0.9441, 0.6147, 0.7891], ["O", 0.8676, 0.0096, 0.6801], ["O", 0.7463, 0.8447, 0.5174], ["Sr", 0.9056, 0.4688, 0.4833], ["O", 0.0535, 0.4712, 0.7909], ["O", 0.8451, 0.7748, 0.7855], ["O", 0.7012, 0.3107, 0.4448], ["O", 0.964, 0.1369, 0.8585], ["Hf", 0.5578, 0.0609, 0.7307], ["O", 0.6734, 0.3328, 0.8781], ["O", 0.7508, 0.6107, 0.4592], ["O", 0.0303, 0.9226, 0.9517], ["O", 0.5407, 0.4578, 0.6121], ["Sr", 0.3877, 0.7496, 0.3485], ["O", 0.2615, 0.5413, 0.6578], ["O", 0.224, 0.5107, 0.0493], ["Sr", 0.7954, 0.0677, 0.4801], ["Sr", 0.2184, 0.7135, 0.1024], ["O", 0.6001, 0.7777, 0.342], ["O", 0.1993, 0.6734, 0.3025], ["O", 0.8999, 0.2807, 0.7092], ["O", 0.4997, 0.2196, 0.7402]]}, "structure_after_r2scan": {"lattice_angstrom": [[12.019, 0.05, -0.129], [0.05, 11.926, -0.06], [-0.129, -0.06, 11.828]], "sites_fractional": [["O", 0.7866, 0.1243, 0.284], ["Hf", 0.1896, 0.3888, 0.6646], ["Hf", 0.7694, 0.4654, 0.923], ["O", 0.7918, 0.5255, 0.7675], ["Hf", 0.0504, 0.7678, 0.3252], ["O", 0.1737, 0.0835, 0.595], ["O", 0.237, 0.795, 0.7017], ["Hf", 0.7759, 0.9394, 0.8019], ["O", 0.9715, 0.6343, 0.6274], ["O", 0.4357, 0.3525, 0.0333], ["Sr", 0.2988, 0.1505, 0.7551], ["O", 0.8964, 0.354, 0.9738], ["O", 0.6649, 0.2746, 0.1264], ["O", 0.645, 0.5241, 0.0212], ["Sr", 0.555, 0.9006, 0.5078], ["Sr", 0.2441, 0.6011, 0.8459], ["O", 0.2424, 0.309, 0.1803], ["O", 0.3702, 0.5644, 0.4473], ["Sr", 0.5863, 0.505, 0.4065], ["O", 0.115, 0.2469, 0.7317], ["O", 0.1478, 0.8377, 0.466], ["Hf", 0.0754, 0.0843, 0.972], ["O", 0.1281, 0.2646, 0.9699], ["Sr", 0.0317, 0.3077, 0.1487], ["O", 0.4617, 0.0146, 0.8654], ["O", 0.6953, 0.4564, 0.2486], ["O", 0.782, 0.7433, 0.1986], ["O", 0.4832, 0.3402, 0.2848], ["O", 0.3901, 0.799, 0.1617], ["O", 0.2871, 0.382, 0.8374], ["Sr", 0.695, 0.6858, 0.6527], ["Sr", 0.4927, 0.4153, 0.8233], ["Sr", 0.8831, 0.973, 0.1952], ["O", 0.4861, 0.5563, 0.2091], ["O", 0.2966, 0.2931, 0.5931], ["O", 0.6039, 0.0929, 0.5684], ["O", 0.4424, 0.6083, 0.7834], ["Sr", 0.9419, 0.8339, 0.5898], ["O", 0.2798, 0.7959, 0.9256], ["Hf", 0.9989, 0.3182, 0.8374], ["Sr", 0.7988, 0.1722, 0.9797], ["O", 0.9992, 0.1177, 0.1151], ["O", 0.0651, 0.7123, 0.8651], ["O", 0.9124, 0.8643, 0.373], ["Sr", 0.3655, 0.9514, 0.0319], ["Hf", 0.221, 0.9238, 0.5948], ["O", 0.8857, 0.5855, 0.9683], ["Sr", 0.5418, 0.181, 0.973], ["Sr", 0.4732, 0.2501, 0.5125], ["Hf", 0.3794, 0.2225, 0.2315], ["O", 0.6901, 0.0972, 0.8138], ["Sr", 0.1561, 0.2153, 0.4504], ["Sr", 0.5779, 0.72, 0.1416], ["O", 0.971, 0.145, 0.5157], ["Hf", 0.7538, 0.2884, 0.2877], ["O", 0.6274, 0.891, 0.7327], ["O", 0.9013, 0.3628, 0.2856], ["Sr", 0.9039, 0.7821, 0.0077], ["Sr", 0.8581, 0.5544, 0.1909], ["O", 0.2157, 0.0256, 0.8997], ["O", 0.0809, 0.9426, 0.7033], ["O", 0.4952, 0.7206, 0.5801], ["O", 0.0393, 0.81, 0.1689], ["Sr", 0.706, 0.285, 0.6751], ["Hf", 0.7624, 0.7553, 0.3738], ["O", 0.7928, 0.9542, 0.9694], ["O", 0.4282, 0.1154, 0.1204], ["Hf", 0.569, 0.4256, 0.1387], ["O", 0.3854, 0.9678, 0.6267], ["Sr", 0.1514, 0.6154, 0.5094], ["Hf", 0.4235, 0.5752, 0.6125], ["Sr", 0.4323, 0.8136, 0.7736], ["Hf", 0.267, 0.3638, 0.003], ["Hf", 0.1468, 0.8613, 0.8454], ["Hf", 0.0094, 0.113, 0.6697], ["O", 0.9683, 0.6306, 0.3566], ["O", 0.101, 0.4133, 0.5232], ["O", 0.339, 0.1594, 0.3724], ["Sr", 0.3074, 0.4952, 0.2661], ["Hf", 0.9453, 0.6147, 0.7896], ["O", 0.8684, 0.0101, 0.6811], ["O", 0.7458, 0.8478, 0.5176], ["Sr", 0.9024, 0.4673, 0.4871], ["O", 0.0537, 0.472, 0.7918], ["O", 0.8444, 0.7764, 0.7841], ["O", 0.7102, 0.3124, 0.4481], ["O", 0.9681, 0.1376, 0.8604], ["Hf", 0.5512, 0.058, 0.7288], ["O", 0.6766, 0.3332, 0.8758], ["O", 0.7501, 0.6136, 0.4585], ["O", 0.0359, 0.9237, 0.9577], ["O", 0.5358, 0.4528, 0.6108], ["Sr", 0.3868, 0.7465, 0.3522], ["O", 0.2621, 0.5399, 0.6554], ["O", 0.2288, 0.514, 0.047], ["Sr", 0.792, 0.0651, 0.4796], ["Sr", 0.213, 0.7184, 0.1019], ["O", 0.5988, 0.7795, 0.3416], ["O", 0.1964, 0.6729, 0.301], ["O", 0.8992, 0.2781, 0.711], ["O", 0.494, 0.2165, 0.742]]}, "run_times": ["r²SCAN and HSE06 on the channel's crystal in our DFT code (8 atoms): 40 s on 16 vCPUs (AMD EPYC).", "melt, quench and vibrations of the glass with PET-MAD, 6 runs (101 atoms): 1,459 to 1,551 s each on 4 vCPUs (AMD EPYC).", "r²SCAN relaxation of the glass in our DFT code, 6 runs (101 atoms): 190 to 636 s each on 16 vCPUs (AMD EPYC, Intel Xeon).", "levels of the glass in our DFT code, once with HSE06 and twice with dielectric-dependent PBE0, 6 runs (101 atoms): 449 to 887 s each on 16 vCPUs (AMD EPYC, Intel Xeon).", "melt and quench of the insulator on the channel with PET-MAD, 10 runs (224 atoms): 531 to 1,020 s each on 16 vCPUs (AMD EPYC, Intel Xeon).", "r²SCAN relaxation of the stack in our DFT code, 10 runs (224 atoms): 263 to 1,300 s each on 16 vCPUs (AMD EPYC, Intel Xeon)."]}